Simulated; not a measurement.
{"formula": "Cs2Sr2NpO6", "space_group": "C2/m", "property": "refractive index and optical absorption", "method": {"name": "r²SCAN by independent particles, moved to HSE06's gap, without excitons, local fields, phonons or spin–orbit coupling", "program": "dft", "known_error": "We have no test on magnets, and in our tests on 54 other crystals with direct gaps over 1.2 eV, it missed the refractive index measured below the gap by 3% on average."}, "notes": ["In a magnet one shift for all transitions is crude, and those within an ion's own shell, which colour many such crystals, are missing. With Np, spin–orbit coupling could lower the edge by anything from almost nothing to about 1.2 eV, and no value from this spectrum is corrected for that. If p, d or f levels of Np form a band edge, spin–orbit coupling mixes them, which can brighten a weak or forbidden transition, though not one that parity forbids. r²SCAN misplaces the f levels of Np, so the transitions from or to them are unreliable.", "Spin–orbit coupling, which is left out, splits a partly filled f shell, and may change the gap and this spectrum markedly.", "The onsets share the error of HSE06's gap. We have no test on such magnets, and in our tests on four magnetic dioxides of actinides HSE06 missed the measured gap by 0.3 eV on average.", "The remaining notes are on the crystal's structure and ground state.", "A partly filled 5f shell has several states in r²SCAN, and a calculation can end in one that is up to 0.1 eV per atom above the lowest, with another gap and another ranking of the magnetic orders.", "The ground state's moments on neptunium are the spins alone, without the orbital moments that spin–orbit coupling brings. The real moments on neptunium, and their order, may be quite different, or they may vanish.", "r²SCAN puts the filled 5f levels of neptunium too high and the empty ones too low, so the real gap may be much wider than r²SCAN's, as it was by 1.5 to 2 eV in our tests of three dioxides.", "With spin–orbit coupling a gap in r²SCAN is usually too narrow, so it needn't be nearer the real one than the gap without.", "r²SCAN can choose the wrong magnetic order, or give one to a crystal that really has none."], "caution": "The crystal's structure or ground state is in some doubt; see the notes after the results.", "structure": {"cell": {"a": 6.346, "b": 10.735, "c": 7.22, "beta": 106.88}, "sites": [["Cs", "4g", 0, 0.1706, 0], ["Sr", "4h", 0, 0.3363, 0.5], ["Np", "2c", 0, 0, 0.5], ["O", "4i", 0.2198, 0, 0.3342], ["O", "8j", 0.1914, 0.1434, 0.66]], "relaxed_in": "r²SCAN", "starting_structure": "a calculated one from the Alexandria database"}, "values": {"refractive_index_at_long_wavelengths": 1.78, "electronic_permittivity": 3.16, "refractive_index_at_589_nm": 1.81, "refractive_index_at_589_nm_by_polarisation": {"perpendicular to the ab plane": 1.77, "along a": 1.82, "along b": 1.83}, "birefringence_at_long_wavelengths": 0.06, "birefringence_at_589_nm": 0.064, "abbe_number": 38, "onset_of_direct_absorption_at_1_per_μm_eV": 5.32, "onset_above_band_gap_eV": 1.03, "onset_of_direct_absorption_at_10_per_μm_eV": 5.39, "direct_absorption_at_589_nm_per_μm": 0, "efficiency_of_an_ideal_solar_cell_0.5_μm_thick_by_direct_absorption_percent": 0.0}, "ground_state": {"method": "r²SCAN", "program": "dft", "energy_above_hull_meV_per_atom": 21, "magnetic_order": "ferromagnetic", "kind_of_order_is_decided_in_this_method": false}, "notes_on_the_results": {"notes": ["Every transition is moved up by 2.06 eV, which makes the least direct gap 4.29 eV, as in HSE06. That is also its band gap.", "The transition across r²SCAN's least direct gap, at Γ, is forbidden or nearly so: its Kane energy 2|p|²/m is under 0.01 eV. No transition at that point up to 3.0 eV higher has a mean Kane energy of 1 eV.", "Direct absorption that is under 1 per μm, but can still matter in a thick piece, begins at the least direct gap of 4.29 eV.", "The polarisations' onsets lie close together: their spread, from where one reaches 1 per μm to where all do, is 0.03 eV.", "Up to 11 eV, the mean ε₂, smoothed by 0.1 eV, has peaks of 2.6 at 5.9 eV, 3.3 at 7.3 eV, 4.2 at 8.1 eV and 2.4 at 9.0 eV.", "The remaining notes are on the crystal's structure and ground state.", "The magnetic order is undecided, since the lowest states are too close to rank with confidence."]}, "run_times": {"this_property": ["HSE06 single point with band energies, 2 runs (11 atoms, 30 k-points, bands at 5 k-points, spin-polarised): 2.9 to 5.0 min each on 16 vCPUs (Intel Xeon).", "PBEsol+U single point, 2 runs (11 atoms, 18 k-points, spin-polarised): 14 s each on 4 vCPUs (Intel Xeon).", "PBEsol+U search for the lowest filling of the orbitals (11 atoms, 18 k-points, spin-polarised, light settings): 1.9 min on 4 vCPUs (Intel Xeon).", "r²SCAN single point with independent-particle optics, 2 runs (11 atoms, 192 k-points, spin-polarised): 55 s (1 k-point for the optics, 41 empty bands) and 9.8 min (67 empty bands, k·p interpolation between the k-points) on 16 vCPUs (Intel Xeon).", "Together these used 5.1 vCPU-hours."]}}